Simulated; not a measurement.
{"formula": "Ti2Ni2PtCuAl2", "space_group": "P-4m2", "property": "orbital make-up of the electronic states", "method": {"name": "r²SCAN, with Löwdin's projections of the states", "program": "our DFT code", "known_error": "In our tests on 61 crystals, our DFT code and VASP agreed within 0.05 eV on a centre and 1 point on a share nine times in ten, but another choice of orbitals often changes a share by 10 to 60% of itself, and typically moves a centre by 0.1 eV, or by 0.3 for an early metal's d and 0.7 for a metal's p."}, "notes": ["Our DFT code projects the states on free atoms' orbitals, made orthogonal by Löwdin's method, and our own script averages over energy, so counts and shares are approximate.", "A shell's centre is the mean energy of the middle 80% of its filled states, over all its element's atoms, and its marks are the means around their 10% and 90% points. Its count includes its share of the bonds, so a formally empty shell has one too.", "Energies are from the Fermi level, and states are counted down to −12 eV, or −17 for Ti 3d and Al 3p. A shell may have gaps between its marks, so its centre is a mean and needn't be a level. Weight in a distant band can pull a mark far out, and the centre too.", "Densities of states are of both spins, and are converged to about 5%, except beside narrow peaks and in dips. Those at the Fermi level are averaged over about 0.1 eV, so beside a steep edge they take in its tail.", "The rest of the states lies in shells that aren't named, such as most elements' outer s, or in no orbital, as between the atoms. Most metals' empty p shells aren't projected on, so their neighbours' counts and shares take in part of that weight.", "These states are calculated without spin–orbit coupling, which would split Pt 5d."], "values": {"filled_shells": {"Ti 3d": {"electrons_per_atom": 2.9, "centre_eV": -2.55, "lower_mark_eV": -5.6, "upper_mark_eV": -0.3}, "Ni 3d": {"electrons_per_atom": 8.9, "centre_eV": -2.16, "lower_mark_eV": -3.5, "upper_mark_eV": -0.9}, "Pt 5d": {"electrons_per_atom": 8.9, "centre_eV": -4.65, "lower_mark_eV": -6.0, "upper_mark_eV": -2.3}, "Cu 3d": {"electrons_per_atom": 9.7, "centre_eV": -3.87, "lower_mark_eV": -4.6, "upper_mark_eV": -2.5}, "Al 3p": {"electrons_per_atom": 2.7, "centre_eV": -3.76, "lower_mark_eV": -6.6, "upper_mark_eV": -0.9}}, "states_at_the_fermi_level_per_eV_per_atom": 0.57, "mean_states_per_eV_per_atom_in_ranges_from_the_fermi_level": {"−1.5 to 0 eV": 0.59, "−0.3 to 0 eV": 0.64, "0 to 0.3 eV": 0.57, "0 to 1.5 eV": 0.82}, "shares_at_the_fermi_level_percent": {"Ti 3d": 40, "Ni 3d": 30, "Al 3p": 11, "Pt 5d": 8, "Cu 3d": 2, "the rest": 8}, "states_at_the_fermi_level_per_eV_per_atom_of_its_element": {"Ti 3d": 0.91, "Ni 3d": 0.68, "Pt 5d": 0.37, "Cu 3d": 0.092, "Al 3p": 0.25}}, "structure": {"cell": {"a": 4.205, "c": 6.07}, "sites": [["Ti", "2g", 0, 0.5, 0.2572], ["Ni", "1a", 0, 0, 0], ["Ni", "1c", 0.5, 0.5, 0.5], ["Pt", "1b", 0.5, 0.5, 0], ["Cu", "1d", 0, 0, 0.5], ["Al", "2g", 0, 0.5, 0.7425]], "relaxed_in": "r²SCAN", "starting_structure": "a calculated one from the Open Quantum Materials Database"}, "ground_state": {"method": "r²SCAN", "program": "our DFT code", "energy_above_hull_meV_per_atom": 44, "magnetic_order": "none"}, "notes_on_the_results": {"notes": ["Within 1.5 eV of the Fermi level the density of states, per eV and atom and averaged over about 0.1 eV, is highest (1.79) at +1.25 eV. Within 1.5 eV of the Fermi level it is lowest (0.39) at the lower end of that range."]}, "run_times": {"this_property": ["Our DFT code, r²SCAN single point with density of states (8 atoms, 486 k-points, 2,816-point k-mesh for the density of states): 38 s on 16 vCPUs (Intel Xeon)."]}}